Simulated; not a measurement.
{"formula": "Hf3TiO8", "space_group": "P-1", "property": "infrared spectrum", "method": {"name": "r²SCAN, from the harmonic vibrations at Γ and the Born charges", "program": "dft", "known_error": "In our tests of r²SCAN on 200 measured infrared and Raman lines of 41 crystals, half of the frequencies were within 1.6% and nine in ten within 7%, soft ones worst, but no intensity was compared with a measurement."}, "notes": ["By symmetry, the optical modes are 36Ag, seen in Raman spectra alone; and 33Au, seen in infrared spectra alone.", "The lines are at their harmonic, transverse frequencies. Stability away from Γ wasn't calculated. Intensities are areas, averaged over directions and for a mole of the formula as it's written. A relative one has the largest as 100, and is null where symmetry forbids the line. Only the main shares of the kinetic energy are given. A line with no motion named may still stretch bonds.", "The values leave out spin–orbit coupling.", "The remaining notes are on the crystal's structure and ground state.", "In a wide-gap oxide of Ti, V, Nb, Ta, Mo or W, the gap in r²SCAN is typically 0 to 15% below the measured edge of absorption, by our tests."], "structure": {"cell": {"a": 5.044, "b": 5.26, "c": 10.203, "alpha": 90.66, "beta": 90.83, "gamma": 99.17}, "sites": [["Hf", "2i", 0.2154, 0.2859, 0.4804], ["Hf", "2i", 0.2183, 0.2916, 0.9786], ["Hf", "2i", 0.2201, 0.794, 0.7704], ["Ti", "2i", 0.2484, 0.7938, 0.2731], ["O", "2i", 0.0391, 0.0346, 0.6243], ["O", "2i", 0.0505, 0.0217, 0.1219], ["O", "2i", 0.0613, 0.533, 0.6248], ["O", "2i", 0.0633, 0.5293, 0.1342], ["O", "2i", 0.4273, 0.6471, 0.407], ["O", "2i", 0.426, 0.6567, 0.9168], ["O", "2i", 0.4337, 0.137, 0.3383], ["O", "2i", 0.4449, 0.16, 0.8323]], "relaxed_in": "r²SCAN", "starting_structure": "an ordered model of a disordered alloy, made by putting other elements into a structure from the Materials Project or the Crystallography Open Database and relaxing it with the learned potential PET-OMat"}, "values": {"infrared_active_lines": 33, "strongest_line_cm-1": 424, "its_intensity_km_per_mol": 1472, "total_intensity_km_per_mol": 14433, "highest_polar_longitudinal_frequency_cm-1": 817, "lines": [{"frequency_cm-1": 76, "symmetry": "Au", "relative_intensity": 0, "raman_active": false, "kinetic_energy": "Hf 81%, O 19%"}, {"frequency_cm-1": 90, "symmetry": "Au", "relative_intensity": 5, "raman_active": false, "kinetic_energy": "Hf 74%, O 19%"}, {"frequency_cm-1": 99, "symmetry": "Ag", "relative_intensity": null, "raman_active": true, "kinetic_energy": "Hf 75%"}, {"frequency_cm-1": 107, "symmetry": "Ag", "relative_intensity": null, "raman_active": true, "kinetic_energy": "O 59%, Hf 34%"}, {"frequency_cm-1": 115, "symmetry": "Ag", "relative_intensity": null, "raman_active": true, "kinetic_energy": "Hf 64%, O 32%"}, {"frequency_cm-1": 129, "symmetry": "Au", "relative_intensity": 9, "raman_active": false, "kinetic_energy": "Hf 79%"}, {"frequency_cm-1": 130, "symmetry": "Ag", "relative_intensity": null, "raman_active": true, "kinetic_energy": "Hf 89%"}, {"frequency_cm-1": 139, "symmetry": "Ag", "relative_intensity": null, "raman_active": true, "kinetic_energy": "Hf 80%"}, {"frequency_cm-1": 146, "symmetry": "Ag", "relative_intensity": null, "raman_active": true, "kinetic_energy": "Hf 95%"}, {"frequency_cm-1": 160, "symmetry": "Au", "relative_intensity": 19, "raman_active": false, "kinetic_energy": "Hf 60%, O 30%"}, {"frequency_cm-1": 163, "symmetry": "Ag", "relative_intensity": null, "raman_active": true, "kinetic_energy": "Hf 58%, O 29%"}, {"frequency_cm-1": 173, "symmetry": "Au", "relative_intensity": 2, "raman_active": false, "kinetic_energy": "Hf 68%, O 27%"}, {"frequency_cm-1": 176, "symmetry": "Ag", "relative_intensity": null, "raman_active": true, "kinetic_energy": "Hf 90%"}, {"frequency_cm-1": 180, "symmetry": "Au", "relative_intensity": 0, "raman_active": false, "kinetic_energy": "Hf 63%, O 33%"}, {"frequency_cm-1": 190, "symmetry": "Ag", "relative_intensity": null, "raman_active": true, "kinetic_energy": "Hf 92%"}, {"frequency_cm-1": 196, "symmetry": "Au", "relative_intensity": 2, "raman_active": false, "kinetic_energy": "Hf 85%"}, {"frequency_cm-1": 202, "symmetry": "Ag", "relative_intensity": null, "raman_active": true, "kinetic_energy": "Hf 62%, O 37%"}, {"frequency_cm-1": 213, "symmetry": "Ag", "relative_intensity": null, "raman_active": true, "kinetic_energy": "O 73%"}, {"frequency_cm-1": 222, "symmetry": "Au", "relative_intensity": 13, "raman_active": false, "kinetic_energy": "O 81%"}, {"frequency_cm-1": 241, "symmetry": "Ag", "relative_intensity": null, "raman_active": true, "kinetic_energy": "Hf 58%, O 41%"}, {"frequency_cm-1": 245, "symmetry": "Au", "relative_intensity": 28, "raman_active": false, "kinetic_energy": "O 71%, Hf 18%"}, {"frequency_cm-1": 254, "symmetry": "Au", "relative_intensity": 41, "raman_active": false, "kinetic_energy": "O 67%, Ti 23%"}, {"frequency_cm-1": 274, "symmetry": "Ag", "relative_intensity": null, "raman_active": true, "kinetic_energy": "O 61%, Ti 33%"}, {"frequency_cm-1": 274, "symmetry": "Au", "relative_intensity": 37, "raman_active": false, "kinetic_energy": "O 59%, Hf 23%, Ti 18%"}, {"frequency_cm-1": 281, "symmetry": "Au", "relative_intensity": 78, "raman_active": false, "kinetic_energy": "O 80%"}, {"frequency_cm-1": 293, "symmetry": "Au", "relative_intensity": 65, "raman_active": false, "kinetic_energy": "O 61%, Hf 20%, Ti 18%"}, {"frequency_cm-1": 297, "symmetry": "Ag", "relative_intensity": null, "raman_active": true, "kinetic_energy": "O 56%, Ti 25%, Hf 20%"}, {"frequency_cm-1": 301, "symmetry": "Ag", "relative_intensity": null, "raman_active": true, "kinetic_energy": "O 78%, Ti 16%"}, {"frequency_cm-1": 311, "symmetry": "Au", "relative_intensity": 61, "raman_active": false, "kinetic_energy": "O 56%, Ti 35%"}, {"frequency_cm-1": 313, "symmetry": "Ag", "relative_intensity": null, "raman_active": true, "kinetic_energy": "O 74%"}, {"frequency_cm-1": 330, "symmetry": "Ag", "relative_intensity": null, "raman_active": true, "kinetic_energy": "O 85%"}, {"frequency_cm-1": 334, "symmetry": "Au", "relative_intensity": 73, "raman_active": false, "kinetic_energy": "O 73%, Ti 17%"}, {"frequency_cm-1": 338, "symmetry": "Ag", "relative_intensity": null, "raman_active": true, "kinetic_energy": "Ti 42%, O 36%, Hf 21%"}, {"frequency_cm-1": 343, "symmetry": "Au", "relative_intensity": 40, "raman_active": false, "kinetic_energy": "O 77%, Ti 17%"}, {"frequency_cm-1": 350, "symmetry": "Au", "relative_intensity": 80, "raman_active": false, "kinetic_energy": "O 88%"}, {"frequency_cm-1": 356, "symmetry": "Ag", "relative_intensity": null, "raman_active": true, "kinetic_energy": "O 76%, Ti 21%"}, {"frequency_cm-1": 361, "symmetry": "Au", "relative_intensity": 54, "raman_active": false, "kinetic_energy": "O 78%, Ti 16%"}, {"frequency_cm-1": 381, "symmetry": "Ag", "relative_intensity": null, "raman_active": true, "kinetic_energy": "O 81%"}, {"frequency_cm-1": 390, "symmetry": "Au", "relative_intensity": 20, "raman_active": false, "kinetic_energy": "O 83%"}, {"frequency_cm-1": 398, "symmetry": "Au", "relative_intensity": 15, "raman_active": false, "kinetic_energy": "O 82%"}, {"frequency_cm-1": 404, "symmetry": "Ag", "relative_intensity": null, "raman_active": true, "kinetic_energy": "O 91%"}, {"frequency_cm-1": 407, "symmetry": "Ag", "relative_intensity": null, "raman_active": true, "kinetic_energy": "O 96%"}, {"frequency_cm-1": 424, "symmetry": "Au", "relative_intensity": 100, "raman_active": false, "kinetic_energy": "O 85%"}, {"frequency_cm-1": 460, "symmetry": "Ag", "relative_intensity": null, "raman_active": true, "kinetic_energy": "O 94%", "motion": "stretches Ti–O"}, {"frequency_cm-1": 484, "symmetry": "Ag", "relative_intensity": null, "raman_active": true, "kinetic_energy": "O 95%"}, {"frequency_cm-1": 487, "symmetry": "Au", "relative_intensity": 54, "raman_active": false, "kinetic_energy": "O 91%"}, {"frequency_cm-1": 495, "symmetry": "Ag", "relative_intensity": null, "raman_active": true, "kinetic_energy": "O 98%"}, {"frequency_cm-1": 500, "symmetry": "Au", "relative_intensity": 29, "raman_active": false, "kinetic_energy": "O 94%"}, {"frequency_cm-1": 509, "symmetry": "Au", "relative_intensity": 17, "raman_active": false, "kinetic_energy": "O 99%"}, {"frequency_cm-1": 511, "symmetry": "Au", "relative_intensity": 33, "raman_active": false, "kinetic_energy": "O 98%"}, {"frequency_cm-1": 513, "symmetry": "Ag", "relative_intensity": null, "raman_active": true, "kinetic_energy": "O 99%"}, {"frequency_cm-1": 517, "symmetry": "Ag", "relative_intensity": null, "raman_active": true, "kinetic_energy": "O 98%"}, {"frequency_cm-1": 531, "symmetry": "Au", "relative_intensity": 5, "raman_active": false, "kinetic_energy": "O 97%"}, {"frequency_cm-1": 554, "symmetry": "Ag", "relative_intensity": null, "raman_active": true, "kinetic_energy": "O 99%"}, {"frequency_cm-1": 557, "symmetry": "Au", "relative_intensity": 6, "raman_active": false, "kinetic_energy": "O 98%"}, {"frequency_cm-1": 564, "symmetry": "Ag", "relative_intensity": null, "raman_active": true, "kinetic_energy": "O 99%"}, {"frequency_cm-1": 577, "symmetry": "Ag", "relative_intensity": null, "raman_active": true, "kinetic_energy": "O 99%"}, {"frequency_cm-1": 591, "symmetry": "Au", "relative_intensity": 45, "raman_active": false, "kinetic_energy": "O 97%"}, {"frequency_cm-1": 596, "symmetry": "Au", "relative_intensity": 5, "raman_active": false, "kinetic_energy": "O 99%"}, {"frequency_cm-1": 601, "symmetry": "Ag", "relative_intensity": null, "raman_active": true, "kinetic_energy": "O 99%"}, {"frequency_cm-1": 642, "symmetry": "Ag", "relative_intensity": null, "raman_active": true, "kinetic_energy": "O 98%"}, {"frequency_cm-1": 660, "symmetry": "Au", "relative_intensity": 3, "raman_active": false, "kinetic_energy": "O 99%"}, {"frequency_cm-1": 669, "symmetry": "Ag", "relative_intensity": null, "raman_active": true, "kinetic_energy": "O 98%"}, {"frequency_cm-1": 727, "symmetry": "Au", "relative_intensity": 20, "raman_active": false, "kinetic_energy": "O 98%"}, {"frequency_cm-1": 735, "symmetry": "Ag", "relative_intensity": null, "raman_active": true, "kinetic_energy": "O 98%", "motion": "stretches Ti–O"}, {"frequency_cm-1": 740, "symmetry": "Au", "relative_intensity": 24, "raman_active": false, "kinetic_energy": "O 99%"}, {"frequency_cm-1": 761, "symmetry": "Au", "relative_intensity": 0, "raman_active": false, "kinetic_energy": "O 95%"}, {"frequency_cm-1": 779, "symmetry": "Ag", "relative_intensity": null, "raman_active": true, "kinetic_energy": "O 98%"}, {"frequency_cm-1": 784, "symmetry": "Ag", "relative_intensity": null, "raman_active": true, "kinetic_energy": "O 88%"}]}, "ground_state": {"method": "r²SCAN", "program": "dft", "energy_above_hull_meV_per_atom": 27, "magnetic_order": "none"}, "notes_on_the_results": {"notes": ["The Born charges, as means over directions and each element's atoms, are 5.24 for Hf, 5.23 for Ti and −2.62 for O."]}, "run_times": {"this_property": ["r²SCAN DFPT Γ-point phonons, permittivity and Born charges with their ground state (24 atoms, 40 k-points, further k-points of its own for the field's response): 3.3 min on 16 vCPUs (Intel Xeon)."]}}